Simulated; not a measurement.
{"formula": "Rb4Te2S5", "space_group": "Cm", "property": "refractive index and optical absorption", "method": {"name": "r²SCAN+rVV10 by independent particles, moved to HSE06's gap, without excitons, local fields, phonons or spin–orbit coupling", "program": "dft", "known_error": "In our tests on 54 crystals with direct gaps over 1.2 eV, it missed the refractive index measured below the gap by 3% on average, while Abbe numbers were about a quarter too high, and absorption near the edge was often only half the measured."}, "notes": ["Local fields, which are strong in a molecule or a molecular ion, would lower the index most along its bonds, and can halve the birefringence. If p, d or f levels of Te form a band edge, spin–orbit coupling mixes them, which can brighten a weak or forbidden transition, though not one that parity forbids, and can shrink the spread between polarisations.", "The onsets share the error of HSE06's gap. In our tests on 150 semiconductors to which it gave 1 to 4 eV, HSE06 missed the measured gap by 0.3 eV on average, and was up to about 1 eV too narrow in ionic ones.", "Coordinates of k are in the reciprocal axes of the conventional cell.", "The remaining notes are on the crystal's structure and ground state.", "The gap in r²SCAN+rVV10 is typically 20 to 30% too narrow, by our tests."], "values": {"refractive_index_at_long_wavelengths": 2.02, "electronic_permittivity": 4.09, "refractive_index_at_589_nm": 2.14, "refractive_index_at_589_nm_by_polarisation": {"at 33° from a": 1.95, "at 23° from c": 2.18, "along b": 2.28}, "birefringence_at_long_wavelengths": 0.286, "birefringence_at_589_nm": 0.335, "abbe_number": null, "onset_of_direct_absorption_at_1_per_μm_eV": 2.38, "onset_above_band_gap_eV": 0.2, "onset_of_direct_absorption_at_10_per_μm_eV": 3.52, "direct_absorption_at_589_nm_per_μm": 0, "efficiency_of_an_ideal_solar_cell_0.5_μm_thick_by_direct_absorption_percent": 11.6}, "structure": {"cell": {"a": 11.038, "b": 7.606, "c": 9.058, "beta": 100.9}, "sites": [["Rb", "2a", 0, 0, 0], ["Rb", "2a", 0.0568, 0, 0.5945], ["Rb", "2a", 0.313, 0, 0.3609], ["Rb", "2a", 0.6036, 0, 0.7007], ["Te", "2a", 0.3322, 0, 0.8711], ["Te", "2a", 0.6842, 0, 0.2989], ["S", "2a", 0.7195, 0, 0.0558], ["S", "4b", 0.0519, 0.2586, 0.3091], ["S", "4b", 0.3435, 0.2402, 0.7021]], "relaxed_in": "r²SCAN+rVV10", "starting_structure": "a calculated one from the Alexandria database"}, "ground_state": {"method": "r²SCAN+rVV10", "program": "dft", "energy_above_hull_meV_per_atom": 62, "magnetic_order": "none"}, "notes_on_the_results": {"notes": ["Every transition is moved up by 0.65 eV, which makes the least direct gap 2.24 eV, as in HSE06. The band gap in HSE06 is 2.18 eV, and without phonons nothing is absorbed between the two.", "The transition across r²SCAN+rVV10's least direct gap, at the zone-boundary point k = (1, 0, 0), is weak: its Kane energy 2|p|²/m is 0.13 eV, as a mean over polarisations. The first transition at that point whose mean Kane energy is 1 eV or more lies 2.91 eV higher.", "Some polarisation reaches 1 per μm at 2.26 eV, and at 2.61 eV all of them do, a spread of 0.35 eV. The first polarisation lies at 37° from c and the last along b, 90° apart.", "Up to 9 eV, the mean ε₂, smoothed by 0.1 eV, has peaks of 3.9 at 4.8 eV, 6.2 at 7.6 eV and 5.9 at 8.3 eV.", "The mean index rises by 0.0974 from 656 to 486 nm, for an Abbe number of 11.8, which doesn't count, since the crystal absorbs at or near those wavelengths.", "Sunlight (AM1.5G) offers 11.0 mA/cm² above the band gap of 2.18 eV, of which a film 500 nm thick on a mirror, with no reflection at its front, absorbs 6.8 by direct transitions. With only the radiative loss of a perfect absorber with that gap, a film's efficiency would be 11.6%."]}, "run_times": {"this_property": ["HSE06 single point with band energies (11 atoms, 30 k-points, bands at 5 k-points): 35 s on 16 vCPUs (AMD EPYC).", "r²SCAN+rVV10 single point with independent-particle optics (11 atoms, 48 k-points, 24-point k-mesh for the optics, 114 bands, k·p interpolation between the k-points): 1.9 min on 4 vCPUs (Intel Xeon).", "r²SCAN+rVV10 single point with independent-particle optics (11 atoms, 48 k-points, 1 k-point for the optics, 23 empty bands): 88 s on 4 vCPUs (Intel Xeon).", "Together these used 23 vCPU-minutes."]}}